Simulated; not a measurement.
{"formula": "MoSe2", "space_group": "P6_3/mmc", "property": "effective masses", "method": {"name": "r²SCAN+rVV10 without spin–orbit coupling or phonons, as the bare bands' conductivity masses, averaged over each edge's carriers at 300 K", "program": "The DFT code and BoltzTraP2 26.3.1", "known_error": "In our tests against HSE06 with spin–orbit coupling, r²SCAN's mean masses were 8% off for the electrons of 12 semiconductors and 13% off for the holes of nine, which were mostly too light."}, "notes": ["A carrier's mass is the harmonic mean over directions.", "The distance to the next band is the least at one k-point, among the states within 0.1 eV of the edge.", "Coordinates of k are in the reciprocal axes of the conventional cell.", "The remaining notes are on the crystal's structure and ground state.", "A real form can lie above another if it is made at high pressure or temperature. DFT can also misrank two forms, as r²SCAN puts rutile above anatase, and hcp Co above bcc."], "caution": "The crystal's structure or ground state is in some doubt; see the notes after the results.", "structure": {"cell": {"a": 3.309, "c": 13.226}, "sites": [["Mo", "2b", 0, 0, 0.25], ["Se", "4f", "1/3", "2/3", 0.1248]], "relaxed_in": "r²SCAN+rVV10", "starting_structure": "a calculated one from the Materials Project"}, "values": {"electron_mass_mₑ": 0.7, "electron_masses_by_direction_mₑ": {"in the ab plane": 0.77, "along c": 0.59}, "electron_density_of_states_mass_mₑ": 2.3, "effective_density_of_conduction_states_at_300_K_per_cm3": 9e+19, "conduction_bottom_at": "near k = (0.19, 0.19, 0)", "distance_to_the_next_conduction_band_eV": 0.0, "hole_mass_mₑ": 0.97, "hole_masses_by_direction_mₑ": {"in the ab plane": 0.94, "along c": 1.0}, "hole_density_of_states_mass_mₑ": 0.95, "effective_density_of_valence_states_at_300_K_per_cm3": 2.3e+19, "valence_top_at": "Γ", "distance_to_the_next_valence_band_eV": 0.34}, "measured": ["Measured on MoSe2 (P63/mmc): electron mass 0.8 m_e (monolayer).", "Measured on MoSe2 (1H monolayer, P63/mmc): electron mass 0.8 m_e (monolayer, temperature dependence of Shubnikov-de Haas oscillation amplitude).", "Measured on MoSe2 (P63/mmc): hole mass 0.6 m_e (monolayer, 80 K, micro-ARPES)."], "ground_state": {"method": "r²SCAN+rVV10", "program": "dft", "energy_above_hull_meV_per_atom": 6, "magnetic_order": "none"}, "notes_on_the_results": {"notes": ["The remaining notes are on the crystal's structure and ground state.", "The crystal lies 6 meV per atom above another structure of this formula, one from the Materials Project in space group R3m.", "At its size, the gap in r²SCAN+rVV10 is typically 20 to 40% too narrow, by our tests, and can be under half the real one."]}, "run_times": {"this_property": ["r²SCAN+rVV10 single point with band energies, 3 runs (6 atoms, 98 k-points): from 10 s (bands at 29 k-points) to 20 s (bands at 188 k-points) on 4 vCPUs, summing to 41 s.", "r²SCAN+rVV10 single point with band energies, 3 runs (6 atoms, 98 k-points): from 8 s (bands at 212 k-points) to 11 s (bands at 320 k-points) on 16 vCPUs, summing to 29 s.", "BoltzTraP2, band interpolation and Boltzmann transport (6 atoms, 4 bands, 449 irreducible k-points): 60 s on 4 vCPUs (Intel Xeon).", "Together these used 14 vCPU-minutes."]}}